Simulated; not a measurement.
{"formula": "Ti15TaO32", "space_group": "P-4m2", "property": "Bader charges", "method": {"name": "r²SCAN+U (U = 1.4 eV on Ti), with Bader's analysis of the density", "program": "our DFT code", "known_error": "In our tests on over 100 crystals, our DFT code's and VASP's mean charges of an element differed by 0.01 e in the median, and by about 0.3 e at most, in perchlorates, where our DFT code's match a calculation with all the electrons."}, "notes": ["A Bader charge is not an oxidation state: in a salt it's usually smaller, and in an alloy it also counts how the atoms share the space.", "Our own script averages the atoms' charges, and gives any maximum of the density on a bond between two like atoms of a non-metal or metalloid to those atoms.", "Electrons between the atoms, as in an electride, count as an atom's unless the density has a maximum there.", "The values leave out spin–orbit coupling."], "caution": "The crystal's structure or ground state is in some doubt; see the notes after the results.", "structure": {"cell": {"a": 7.603, "c": 9.606}, "sites": [["Ti", "1a", 0, 0, 0], ["Ti", "2g", 0, 0.5, 0.0018], ["Ti", "4i", 0.2478, 0.2478, 0.5], ["Ti", "4j", 0.2492, 0, 0.7506], ["Ti", "4k", 0.2456, 0.5, 0.7428], ["Ta", "1b", 0.5, 0.5, 0], ["O", "2e", 0, 0, 0.207], ["O", "2f", 0.5, 0.5, 0.2091], ["O", "2g", 0, 0.5, 0.2064], ["O", "2g", 0, 0.5, 0.7915], ["O", "4j", 0.2496, 0, 0.5424], ["O", "4j", 0.2504, 0, 0.9575], ["O", "4k", 0.2491, 0.5, 0.9565], ["O", "4k", 0.2489, 0.5, 0.5418], ["O", "8l", 0.2497, 0.2497, 0.7068]], "relaxed_in": "r²SCAN+U (U = 1.4 eV on Ti)", "starting_structure": "a guess, made by putting other elements into another crystal's structure, and relaxing or resizing it with learned potentials"}, "values": {"mean_charges_e": {"Ti": 2.4, "Ta": 3.04, "O": -1.22}, "mean_basin_volumes_Å3": {"Ti": 6.9, "Ta": 9.1, "O": 13.8}}, "ground_state": {"method": "r²SCAN+U", "program": "our DFT code", "energy_above_hull_meV_per_atom": 1, "magnetic_order": "none"}, "notes_on_the_results": {"notes": ["The remaining notes are on the crystal's structure and ground state.", "The ground state's Fermi level lies about 0.4 eV above a gap of about 2.8 eV, with 1 electron between them for every 48 atoms. A functional without exact exchange, or a high symmetry, can spread out a carrier that the real crystal traps.", "The crystal comes out as a metal with its U, which suits insulators: a U favours moments, and an order of charges or orbitals that would open a gap can be missed."]}, "run_times": {"this_property": ["Our DFT code, r²SCAN+U single point with Bader charges (48 atoms, 245 k-points): 90 s on 16 vCPUs (AMD EPYC)."]}}